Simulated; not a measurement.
{"material": "amorphous W₆₀Si₂₀N₂₀", "nominal_atomic_percent": {"N": 20, "Si": 20, "W": 60}, "how_its_cells_were_made": "The learned potential PET-MAD-S 1.6 cooled 6 melts of about 100 atoms (starting temperature 3800 to 4300 K) at 84 to 95 K/ps, with its pressure corrected to DFT's, to 45% of their starting temperature, and then to 300 K in a few ps. VASP, in r²SCAN at one k-point, without spin, then relaxed each glass's atoms and volume at 0 K. Springs keep nitrogen atoms from pairing while a cell is hot, so a real melt might lose that nitrogen as gas. So fast a quench leaves more disorder than a real glass has, and the composition may really crystallise or unmix. A quench can leave far fewer Si–N bonds than a sputtered film has.", "cell": "Number 3 of 6. One cell's values scatter about the glass's.", "atoms_in_the_cell": {"N": 20, "Si": 20, "W": 60}, "structure": {"method": "A learned potential's quench, relaxed in r²SCAN by VASP.", "cubic_cell_side_angstrom": 11.231, "positions_angstrom": {"N": [[2.91, 2.17, 9.01], [7.5, 8.36, 9.52], [8.29, 2.04, 9.48], [9.2, 3.7, 7.33], [2.17, 10.74, 6.98], [4.63, 4.73, 2.45], [6.93, 5.34, 11.0], [9.9, 4.32, 2.12], [5.58, 1.44, 1.21], [5.04, 8.12, 10.83], [9.78, 0.77, 7.33], [0.8, 2.11, 6.99], [7.25, 5.44, 3.0], [5.45, 7.99, 2.66], [1.9, 4.39, 6.82], [7.33, 2.3, 4.1], [7.44, 10.95, 10.77], [4.48, 0.01, 10.72], [7.63, 3.24, 1.33], [8.94, 7.27, 0.67]], "Si": [[8.21, 6.49, 5.8], [10.92, 9.81, 11.09], [5.21, 3.86, 6.81], [5.34, 1.58, 10.65], [6.48, 0.57, 6.81], [9.93, 0.71, 4.53], [3.98, 8.25, 6.97], [5.85, 5.14, 9.52], [0.22, 9.46, 3.75], [2.88, 9.96, 3.56], [10.45, 6.29, 11.2], [2.72, 6.62, 5.47], [1.87, 3.4, 0.42], [3.58, 1.33, 3.64], [0.37, 0.88, 9.86], [10.75, 8.84, 6.63], [8.25, 2.04, 2.5], [7.83, 9.28, 2.44], [2.21, 7.61, 8.86], [4.93, 10.25, 8.16]], "W": [[9.27, 5.7, 3.46], [8.22, 2.34, 6.04], [6.31, 9.2, 6.19], [3.01, 5.52, 1.53], [3.87, 3.66, 10.16], [4.31, 8.1, 4.38], [10.88, 7.74, 9.16], [3.91, 11.2, 1.47], [8.6, 9.22, 11.2], [9.82, 10.93, 2.26], [1.11, 0.52, 3.79], [4.26, 1.7, 7.62], [1.47, 10.0, 8.7], [6.48, 2.55, 8.67], [4.24, 2.88, 1.52], [2.61, 0.96, 10.62], [4.04, 8.34, 1.37], [0.77, 6.16, 7.17], [1.34, 4.71, 4.72], [1.33, 5.35, 10.14], [6.96, 4.35, 4.84], [9.98, 4.57, 5.66], [7.5, 4.9, 7.61], [7.52, 0.05, 4.26], [5.43, 2.08, 4.99], [7.01, 0.12, 1.4], [10.34, 8.05, 1.91], [3.37, 5.6, 7.84], [10.6, 3.61, 0.34], [11.19, 7.09, 4.65], [8.22, 3.65, 10.64], [0.51, 1.25, 1.12], [1.47, 3.38, 8.42], [1.76, 3.01, 2.87], [0.46, 5.51, 1.97], [1.49, 9.96, 1.49], [0.39, 0.35, 6.42], [10.47, 3.01, 3.51], [1.96, 7.59, 3.02], [1.84, 9.06, 5.77], [3.85, 6.51, 10.45], [9.28, 0.79, 10.81], [7.33, 10.25, 8.87], [8.73, 10.56, 6.43], [10.11, 5.01, 8.75], [1.39, 7.73, 0.15], [8.95, 8.62, 4.55], [4.11, 4.53, 4.33], [5.39, 6.3, 6.05], [3.57, 9.53, 10.2], [5.68, 7.77, 8.86], [10.11, 10.45, 8.72], [2.32, 2.44, 5.69], [8.61, 7.99, 7.73], [6.83, 7.23, 3.84], [6.37, 4.61, 1.45], [5.43, 10.12, 3.34], [4.07, 10.77, 5.86], [10.08, 2.23, 8.58], [8.28, 6.54, 10.04]]}}, "density": {"method": "The volume that VASP's r²SCAN gave after the learned potential's quench.", "known_error": "Against 31 measured amorphous metals it was 3% high on average, and its root-mean-square error in a change was 9%.", "g_per_cm3": 13.9}, "resistivity": {"method": "Calculated by the Kubo–Greenwood formula, in r²SCAN without spin, by our plane-wave PAW DFT code, at 500 eV on a shifted 3×3×3 mesh. The formula's delta function is broadened to a half-width of 0.1 eV at 1/e of its height. The conductivity is averaged over the axes. The structure is VASP's relaxed one, with no thermal motion, so the temperature enters only by the Fermi function. Spin–orbit coupling, localisation beyond the cell, and a real sample's impurities, voids and surfaces are left out.", "known_error": "It narrowly missed our bar on 93 measured amorphous metals with under 40% of Mn, Fe and Co. It was about 10% low on average, and the root-mean-square error of the logarithm was 26% (32% among films), against 53% for one constant. By a split made afterwards, the 71 that are based on transition metals give 21% against 28%, with 83% of clearly different pairs in the right order, where our bar is 85%. All ten that measure over 300 µΩ cm came out at 0.4 to 0.7 of that. Only one of the 93 held nitrogen, and none was a boride or phosphide of an early transition metal.", "cautions": ["Some of these results are doubtful; see the notes after them."], "at_300_k_microohm_cm": 254.0, "at_other_broadenings_microohm_cm": {"0.05 eV": 278.0, "0.2 eV": 233.0, "0.4 eV": 210.0}, "notes_on_the_results": {"cautions": ["In this cell, the program found no broadening at which the conductivity is level at 300 K.", "The ten checked alloys that were calculated at over 200 µΩ cm came out at 0.5 to 1.4 of their measured values, and mostly too low."]}}, "density_of_states": {"method": "Our sums over the same levels, in r²SCAN without spin, by our plane-wave PAW DFT code, each broadened by exp(−x²/s²) with s = 0.15 eV, and counting both spins.", "known_error": "It wasn't checked against measurements. A measured Sommerfeld coefficient is larger than the bare one, by the electrons' coupling to vibrations and spins.", "at_the_fermi_level_per_ev_and_atom": 0.42}, "run_times": ["r²SCAN ground state and Kubo–Greenwood sums in our DFT code (100 atoms): 181 s on 16 vCPUs (AMD EPYC)."]}